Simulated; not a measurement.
{"formula": "C16H6O10V2", "space_group": "I4_122", "property": "relaxed structure and formation energy", "method": {"name": "r²SCAN+rVV10", "program": "dft", "known_error": "On molecular and organic crystals with hydrogen in our tests, none with a Hubbard U, it put 14 formation energies 0.1 eV per atom below their measured enthalpies, and made volumes 5% too small, on average. Its competing phases and elements may have used any of our builds. Put on one zero, their energies agreed within 0.13 meV per atom in nine of ten, but about one magnetic run in fifty ended in another state."}, "notes": ["The hull is built from a list of measured and predicted phases of these elements, in the same method. Most of those were relaxed by a learned potential and then loosely by DFT, which in a few left the potential's cell as it was.", "In our tests the cohesive energies of 22 transition metals missed by 0.4 eV per atom on average, and a compound carries its elements' errors in proportion.", "An organic compound can lie far above the hull and still keep, since its bonds change only over high barriers.", "The groups are judged by their atoms' distances, and leave out bonds to metals.", "A label such as H1 counts that element's sites, in the structure's order.", "The formation energy is relative to bcc V, H₂ molecules, graphite and O₂ molecules.", "Our list of phases has no other structure of this formula, so none was compared.", "Without a U, the gap in r²SCAN+rVV10 of a compound with moments on an open d shell can be several times too narrow.", "r²SCAN+rVV10 can choose the wrong magnetic order, or give one to a crystal that really has none."], "caution": "Some of these results are doubtful; see the notes after them.", "structure": {"cell": {"a": 15.008, "c": 11.866}, "sites": [["V", "8e", 0.1983, 0.8017, 0], ["H", "8c", 0, 0, 0.1098], ["H", "16g", 0.0707, 0.6245, 0.8288], ["C", "8c", 0, 0, 0.201], ["C", "8c", 0, 0, 0.4381], ["C", "16g", 0.0402, 0.5689, 0.8721], ["C", "16g", 0.0422, 0.5677, 0.9893], ["C", "16g", 0.0924, 0.6391, 0.0481], ["O", "8f", 0.7594, 0.25, 0.125], ["O", "16g", 0.1044, 0.711, -0.0062], ["O", "16g", 0.12, 0.6232, 0.146]], "relaxed_in": "r²SCAN+rVV10", "before_relaxation": {"source": "a measured one from the Crystallography Open Database", "space_group": "I4_122", "cell": {"a": 15.025, "c": 11.952}, "sites": [["V", "8e", 0.181, 0.819, 0], ["H", "8c", 0, 0, 0.1165], ["H", "16g", 0.0727, 0.6206, 0.8269], ["C", "8c", 0, 0, 0.2044], ["C", "8c", 0, 0, 0.4374], ["C", "16g", 0.0415, 0.5688, 0.8708], ["C", "16g", 0.0415, 0.5688, 0.9874], ["C", "16g", 0.0898, 0.637, 0.0479], ["O", "8f", 0.7592, 0.25, 0.125], ["O", "16g", 0.1022, 0.712, 0.003], ["O", "16g", 0.119, 0.6205, 0.1448]]}}, "values": {"formation_energy_eV_per_atom": -0.76, "energy_above_hull_meV_per_atom": 181, "cohesive_energy_eV_per_atom": 5.93, "band_gap_eV": 0.13, "gap_is_direct": true, "least_direct_gap_eV": 0.13, "density_g_per_cm3": 1.14, "volume_Å3_per_atom": 19.65, "magnetic_order": "ferromagnetic", "kind_of_order_is_decided_in_this_method": false, "net_moment_μB_per_formula_unit": 1.0, "covalent_groups_of_non_metals_per_formula_unit": {"C16H6O8": 1}, "dimensions_of_bonding": 3, "is_polar": false, "nearest_neighbours_Å": {"H–C": 1.08, "C–O": 1.26, "C–C": 1.39, "V–O": 1.79}, "neighbours": {"V": "6 O (2 at 1.79, 2 at 1.96 and 2 at 2.04 Å) [VO₆ octahedron, uneven bonds, angles 74 to 112°]", "H1 and H2": "1 C at 1.08 Å", "C1 and C3": "1 H at 1.08 Å and 2 C at 1.39 Å (C–C–C 119 to 121°)", "C2 and C4": "3 C at 1.39 to 1.48 Å", "C5": "2 O at 1.26 and 1.27 Å (126° apart) and 1 C at 1.48 Å", "O1": "2 V at 1.79 Å (138° apart)", "O2 and O3": "1 C at 1.26 to 1.27 Å and 1 V at 1.96 to 2.04 Å (C–O–V 130 to 132°)"}, "shortest_distances_of_other_pairs_Å": {"V–V": 3.35}, "lowest_mixture_of_other_formulas": [{"formula": "C", "share_of_atoms": 0.422}, {"formula": "H2O", "space_group": "R-3", "share_of_atoms": 0.235, "formation_energy_eV_per_atom": -1.067, "structure_is_from": "the Materials Project"}, {"formula": "V3O5(OH)", "space_group": "P2_1/c", "share_of_atoms": 0.196, "formation_energy_eV_per_atom": -2.485, "structure_is_by_analogy": true}, {"formula": "CO2", "space_group": "Pa-3", "share_of_atoms": 0.147, "formation_energy_eV_per_atom": -1.384, "structure_is_from": "the Materials Project"}], "energy_above_that_mixture_meV_per_atom": 181}, "measured": ["Measured at 7 K: a = 15.025 Å and c = 11.952 Å (Han et al., Journal of the American Chemical Society, 2021; COD 4135626). The relaxed volume is 0.9% smaller. In the measured cell, the relaxed fractional coordinates put the farthest atom 0.37 Å from its measured place. One V atom's nearest neighbours in the measured crystal include O at 1.81 Å, and in the relaxed one those two lie 2.04 Å apart, while another O has come from 2.03 to 1.79 Å."], "notes_on_the_results": {"notes": ["DFT reaches this structure both by itself and after a learned potential has taken the relaxation's first steps. No distortion of lower symmetry was looked for, except any that an order of spins or orbitals brings, so the crystal may be unstable against one.", "The formula unit of a net moment is C8H3O5V.", "Through its 6 O, V shares corners with 2 V (V–O–V 138°). That count leaves out C.", "The magnetic order is undecided, since the lowest states are too close to rank with confidence.", "The band gap is direct, at Γ. Both edges of the gap belong to the majority spin. The valence bands are as high at the zone-boundary point k = (1, 0, 0), to within 0.01 eV. Here k is in the reciprocal axes of the conventional cell."]}, "run_times": {"relaxation_and_ground_state": ["The learned potential PET-OMat, first guess at the structure, which DFT may not use (68 atoms): 16 s on 4 vCPUs (AMD EPYC).", "r²SCAN+rVV10 single point, 4 runs (spin-polarised): from 55 s (68 atoms, 2×2×2 k-mesh) to 4.5 min (136 atoms, 12 k-points, light settings) on 16 vCPUs (AMD EPYC), summing to 8.6 min.", "r²SCAN+rVV10 relaxation, 2 runs (68 atoms, spin-polarised): 48 s (2×2×2 k-mesh, 7 steps) and 1.9 min (3×3×3 k-mesh, 6 steps) on 16 vCPUs (AMD EPYC).", "r²SCAN+rVV10 single point, 15 runs: from 16 s (68 atoms, 3×3×3 k-mesh, light settings) to 4.7 min (136 atoms, 48 k-points, spin-polarised) on 16 vCPUs (AMD EPYC), summing to 19 min.", "r²SCAN+rVV10 single point with band energies, 2 runs (68 atoms, 96 k-points, spin-polarised): 2.0 min (bands at 7 k-points) and 3.2 min (bands at 25 k-points) on 16 vCPUs (AMD EPYC).", "Together these used 9.5 vCPU-hours."]}}